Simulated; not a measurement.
{"material": "amorphous SiO₂/largely crystalline HfO₂ with an oxide layer of 75% Tb and 25% Mg", "family": "dipole layers between amorphous silica and largely crystalline hafnia", "design": {"dopant": "Tb", "codopant": "Mg", "share": 25}, "added_cations_1e14_per_cm2": {"Mg": 1.81, "Tb": 5.44}, "method": "Learned potentials made this structure. NEP89 quenched the two films, and PET-MAD relaxed them, and then, with every mass set to 25 u, melted the middle of the stack at 5000 K, held it at 3200 K for 4.5 ps, cooled it to 1400 K in 9 ps and then to 100 K, and relaxed it. r²SCAN in our DFT code at 500 eV (PAW, Γ point, dipole correction) then relaxed it for up to 12 steps, towards 0.12 eV/Å. Atoms tagged 0 stayed where the potentials put them, and those tagged 2 moved as one body. The undoped stacks' and crystalline oxides' values were calculated beforehand in our DFT code, with the same PAW files. A threshold shift is the vacuum step of a blank, which is the same stack with a layer of HfO₂, less this stack's. The learned potential is poor for open 4f shells, so it melted Y in place of Tb, and only the DFT relaxation tells the two apart. There Tb is trivalent, with its 4f electrons held in the core, so their levels are left out of the gap.", "check_against_measurements": "This method missed its check: for six elements, differences between mean shifts were 0.32 V off, where 0.25 was allowed and predicting no change gives 0.44. That supports a large change's direction, and not its size. The other quantities are unchecked. No measured shift was compared for Tb.", "limits": "There is no silicon channel, gate metal or fixed charge, and the layer was put at the interface by hand. The potentials have no explicit long-range electrostatics. PET-MAD's energies favour large dipoles more than r²SCAN's do, so it probably exaggerates differences between layers. The slab's free faces can set its gap. The melt's height is fixed by an assumed volume for each oxide, which the added thickness mostly repeats.", "note": "This is one small glass. Its step scatters from glass to glass by 0.6 to 1.2 V, depending on the layer, so only the mean of many is a prediction. A state's shares are as our DFT code divides it among the atoms, and another division would give other shares.", "caution": "Some of these results are doubtful; see the notes after them.", "zero_of_the_shifts": "The blank only adds HfO₂ to HfO₂, which should shift nothing, yet its vacuum step lies 0.26 ± 0.05 V from that of the stack with no layer, for an unknown cause. So the zero of these shifts is unsure by about that much, and those from the blank were mostly more negative than the measured ones.", "threshold_shift_of_all_cells_V": {"mean": -0.389, "standard_error": 0.071, "cells": 128, "mean_from_the_stack_with_no_layer": -0.124}, "r2SCAN": {"vacuum_step_hafnia_less_silica_eV": 0.138, "slab_gap_eV": 4.039, "highest_filled_state_shares": {"O": 0.95, "Si": 0.0, "Hf": 0.05, "Tb": 0.0, "Mg": 0.0}, "lowest_empty_state_shares": {"O": 0.67, "Si": 0.23, "Hf": 0.0, "Tb": 0.01, "Mg": 0.09}, "threshold_shift_V": -2.044, "largest_force_left_eV_per_angstrom": 0.127, "dopants": {"Mg": {"effective_coordination_number": 3.33, "oxygen_bond_angstrom": 1.909, "share_of_its_oxygens_on_Si": 0.86, "share_of_its_oxygens_on_Hf": 0.29}, "Tb": {"effective_coordination_number": 5.82, "oxygen_bond_angstrom": 2.298, "share_of_its_oxygens_on_Si": 0.44, "share_of_its_oxygens_on_Hf": 0.56}}, "Si_O_Si_bridges": 41, "oxygens_on_one_Si": 14, "O_O_bonds": 0}, "structure_from_the_learned_potentials": {"cell_angstrom": [10.5, 10.5, 29.0], "elements": "O O O O O Si O Si O O O O Si O Si O Si O Si O O O O Si O Si Si Si O Si O O O Si O Si Si O Si Si O O Si O O Si O Si O O O O O O O Si Si O O O O Si O O O O O O Si O O Si O Hf O O O O Hf Hf O O Hf O O Hf O O Hf O Hf O O O O O Hf O Hf O O O O O O O Hf O O O Hf Hf Hf O O Hf O Hf Hf O O O Hf Hf Hf O O O O O O Hf Hf Hf O O Hf O O O O O O Hf O O O O Tb Tb O O O O Mg Tb Mg O Tb Tb O O Tb", "tags": "0001011101010110011000000001011011100000001011011100110001011111101111011222212112112211212122221211222212212112211212122211112221121112111112121111111111111111111", "positions_angstrom": [[1.98, 3.914, 8.144], [7.871, 2.614, 8.262], [5.545, 5.747, 6.766], [4.727, 5.244, 13.091], [4.013, 0.08, 6.186], [0.71, 1.573, 12.142], [3.889, 5.574, 10.531], [0.792, 4.809, 11.964], [9.98, 6.447, 5.384], [9.622, 1.106, 12.471], [4.756, 4.007, 8.533], [7.235, 0.391, 12.238], [0.583, 4.335, 8.873], [7.431, 9.517, 9.79], [4.081, 8.884, 11.592], [0.914, 9.46, 9.123], [7.845, 2.907, 6.647], [0.624, 3.203, 12.227], [2.02, 0.036, 9.758], [8.814, 4.104, 6.126], [8.344, 1.584, 5.811], [6.611, 7.559, 8.443], [1.002, 4.284, 5.73], [5.262, 9.753, 6.802], [1.362, 9.98, 6.61], [8.335, 0.04, 6.334], [10.143, 5.045, 6.224], [8.644, 0.156, 11.42], [5.351, 8.254, 6.178], [3.373, 9.583, 16.628], [9.307, 9.188, 11.531], [2.798, 0.661, 8.437], [8.66, 6.537, 10.657], [6.29, 9.972, 13.248], [1.611, 0.898, 13.223], [9.176, 7.733, 6.022], [5.084, 4.227, 6.964], [10.095, 8.07, 7.319], [2.203, 3.553, 6.556], [0.196, 9.522, 7.675], [6.27, 3.27, 6.396], [4.989, 9.603, 8.389], [5.029, 3.573, 12.923], [9.394, 0.018, 7.589], [8.741, 1.156, 10.164], [5.007, 4.469, 10.084], [2.123, 1.965, 6.251], [3.605, 5.951, 12.082], [6.489, 0.283, 14.632], [7.564, 5.541, 12.689], [6.756, 10.362, 6.673], [8.835, 9.25, 5.405], [5.234, 8.317, 10.622], [4.758, 9.883, 12.69], [10.26, 2.956, 9.046], [2.582, 0.539, 6.838], [6.294, 7.138, 6.896], [2.986, 9.69, 10.73], [7.734, 7.048, 6.215], [3.48, 7.548, 12.311], [8.433, 3.772, 10.729], [7.796, 5.268, 11.103], [6.427, 5.198, 10.213], [10.332, 5.757, 12.792], [1.201, 1.118, 10.633], [10.331, 5.324, 7.827], [4.924, 3.317, 11.293], [0.828, 5.02, 10.323], [8.78, 2.65, 9.599], [3.893, 2.998, 13.923], [3.7, 4.014, 6.148], [6.077, 8.829, 9.348], [5.349, 2.278, 19.953], [1.834, 7.242, 22.088], [5.332, 0.559, 23.616], [0.084, 0.872, 21.79], [5.331, 3.366, 23.554], [3.705, 2.27, 17.879], [8.835, 1.992, 22.083], [3.606, 3.578, 19.432], [1.788, 2.869, 15.893], [1.832, 0.559, 23.611], [5.356, 6.069, 17.923], [1.988, 7.462, 19.857], [5.335, 8.619, 23.562], [5.335, 7.243, 22.093], [3.688, 7.368, 17.928], [1.78, 2.194, 19.699], [3.585, 9.907, 23.187], [1.796, 4.776, 19.596], [0.086, 9.909, 23.186], [8.92, 2.209, 19.855], [3.583, 0.873, 21.796], [8.834, 5.806, 23.613], [5.329, 5.805, 23.616], [7.088, 8.651, 21.611], [0.39, 8.953, 16.411], [0.084, 6.125, 21.794], [8.882, 1.154, 17.866], [8.735, 0.968, 15.974], [1.832, 5.805, 23.609], [3.583, 6.126, 21.793], [1.83, 3.366, 23.549], [7.083, 6.127, 21.801], [9.013, 3.736, 15.113], [3.577, 3.395, 21.599], [0.081, 4.655, 23.178], [2.949, 10.047, 18.224], [0.083, 8.646, 21.608], [8.6, 7.511, 19.918], [0.17, 4.058, 16.142], [3.58, 4.656, 23.18], [5.332, 1.991, 22.087], [7.637, 10.104, 18.196], [0.263, 0.047, 17.634], [7.085, 9.909, 23.192], [5.366, 7.385, 19.907], [1.832, 1.991, 22.08], [6.956, 8.716, 19.521], [1.837, 8.617, 23.557], [8.832, 3.367, 23.552], [0.079, 3.397, 21.595], [1.842, 6.263, 18.168], [1.839, 1.465, 17.655], [0.022, 3.68, 19.553], [7.149, 2.301, 17.907], [7.082, 3.4, 21.601], [7.084, 0.876, 21.802], [8.835, 8.618, 23.565], [8.139, 6.846, 15.27], [1.486, 5.591, 15.999], [7.082, 4.656, 23.185], [7.098, 3.617, 19.447], [3.666, 8.607, 19.536], [10.393, 5.07, 17.907], [8.838, 0.56, 23.613], [8.762, 6.332, 18.344], [3.451, 4.902, 17.736], [5.288, 5.574, 15.965], [5.302, 9.912, 19.645], [5.327, 4.733, 19.465], [3.592, 8.649, 21.606], [9.577, 8.931, 15.016], [8.835, 7.245, 22.093], [7.259, 5.03, 17.828], [10.461, 7.514, 17.662], [6.944, 8.532, 13.54], [6.988, 7.554, 17.792], [7.171, 5.071, 14.837], [8.122, 1.802, 14.131], [0.012, 2.615, 17.72], [6.446, 3.207, 13.598], [4.974, 9.551, 16.604], [2.279, 5.189, 12.58], [2.687, 1.636, 14.503], [5.446, 0.906, 18.125], [8.849, 8.205, 9.875], [2.744, 0.468, 16.005], [7.371, 8.88, 15.797], [3.366, 4.675, 15.441], [8.814, 4.818, 19.805], [2.31, 8.49, 16.058], [8.932, 7.389, 13.117]]}, "structure_after_r2SCAN": {"cell_angstrom": [10.5, 10.5, 29.0], "elements": "O O O O O Si O Si O O O O Si O Si O Si O Si O O O O Si O Si Si Si O Si O O O Si O Si Si O Si Si O O Si O O Si O Si O O O O O O O Si Si O O O O Si O O O O O O Si O O Si O Hf O O O O Hf Hf O O Hf O O Hf O O Hf O Hf O O O O O Hf O Hf O O O O O O O Hf O O O Hf Hf Hf O O Hf O Hf Hf O O O Hf Hf Hf O O O O O O Hf Hf Hf O O Hf O O O O O O Hf O O O O Tb Tb O O O O Mg Tb Mg O Tb Tb O O Tb", "tags": "0001011101010110011000000001011011100000001011011100110001011111101111011222212112112211212122221211222212212112211212122211112221121112111112121111111111111111111", "positions_angstrom": [[1.98, 3.914, 8.144], [7.871, 2.614, 8.262], [5.545, 5.747, 6.766], [4.754, 5.093, 12.925], [4.013, 0.08, 6.186], [0.609, 1.395, 12.086], [3.884, 5.495, 10.456], [0.798, 4.63, 11.965], [9.98, 6.447, 5.384], [9.531, 0.904, 12.274], [4.756, 4.007, 8.533], [7.157, 0.167, 12.095], [0.583, 4.335, 8.873], [7.426, 9.484, 9.783], [4.018, 8.748, 11.561], [0.914, 9.46, 9.123], [7.845, 2.907, 6.647], [0.575, 3.035, 12.247], [2.029, 0.007, 9.745], [8.814, 4.104, 6.126], [8.344, 1.584, 5.811], [6.611, 7.559, 8.443], [1.002, 4.284, 5.73], [5.262, 9.753, 6.802], [1.362, 9.98, 6.61], [8.335, 0.04, 6.334], [10.143, 5.045, 6.224], [8.512, -0.057, 11.175], [5.351, 8.254, 6.178], [3.551, 9.314, 16.169], [9.304, 9.027, 11.297], [2.798, 0.661, 8.437], [8.775, 6.371, 10.523], [6.244, 9.803, 13.186], [1.458, 0.637, 13.154], [9.176, 7.733, 6.022], [5.084, 4.227, 6.964], [10.095, 8.07, 7.319], [2.203, 3.553, 6.556], [0.196, 9.522, 7.675], [6.27, 3.27, 6.396], [4.989, 9.603, 8.389], [5.131, 3.44, 12.737], [9.394, 0.018, 7.589], [8.701, 1.072, 10.031], [5.06, 4.45, 10.041], [2.123, 1.965, 6.251], [3.583, 5.808, 12.01], [6.379, 0.222, 14.486], [7.598, 5.544, 12.616], [6.756, 10.362, 6.673], [8.835, 9.25, 5.405], [5.217, 8.245, 10.599], [4.687, 9.69, 12.693], [10.26, 2.956, 9.046], [2.582, 0.539, 6.838], [6.294, 7.138, 6.896], [2.978, 9.614, 10.689], [7.734, 7.048, 6.215], [3.393, 7.401, 12.218], [8.392, 3.658, 10.75], [7.827, 5.191, 11.054], [6.462, 5.218, 10.154], [10.353, 5.569, 12.803], [1.219, 1.103, 10.583], [10.331, 5.324, 7.827], [5.058, 3.21, 11.115], [0.848, 4.942, 10.343], [8.786, 2.594, 9.586], [3.971, 2.758, 13.595], [3.7, 4.014, 6.148], [6.044, 8.813, 9.353], [5.444, 1.955, 19.494], [1.902, 6.884, 21.634], [5.4, 0.201, 23.162], [0.152, 0.514, 21.336], [5.399, 3.008, 23.1], [3.817, 2.066, 17.445], [8.903, 1.634, 21.63], [3.685, 3.294, 19.028], [1.881, 2.608, 15.518], [1.9, 0.201, 23.157], [5.373, 5.831, 17.585], [2.077, 7.149, 19.468], [5.403, 8.261, 23.108], [5.403, 6.885, 21.639], [3.686, 7.134, 17.474], [1.893, 1.844, 19.243], [3.653, 9.549, 22.734], [1.834, 4.439, 19.202], [0.154, 9.551, 22.732], [8.996, 1.851, 19.418], [3.651, 0.515, 21.342], [8.902, 5.448, 23.16], [5.397, 5.447, 23.162], [7.156, 8.293, 21.157], [0.583, 8.646, 15.938], [0.152, 5.767, 21.34], [9.016, 0.855, 17.473], [8.696, 0.383, 15.617], [1.9, 5.447, 23.155], [3.651, 5.768, 21.34], [1.898, 3.008, 23.095], [7.151, 5.769, 21.347], [9.057, 3.405, 14.883], [3.645, 3.037, 21.145], [0.149, 4.297, 22.724], [3.015, 9.749, 17.749], [0.151, 8.288, 21.154], [8.656, 7.176, 19.388], [0.284, 3.809, 15.75], [3.648, 4.298, 22.726], [5.4, 1.633, 21.633], [7.812, 9.801, 17.885], [0.402, -0.209, 17.072], [7.153, 9.551, 22.738], [5.379, 7.077, 19.484], [1.9, 1.633, 21.626], [7.015, 8.406, 19.12], [1.905, 8.259, 23.103], [8.9, 3.009, 23.098], [0.147, 3.039, 21.141], [1.878, 5.977, 17.821], [1.971, 1.189, 17.237], [0.048, 3.398, 19.122], [7.286, 2.009, 17.415], [7.15, 3.042, 21.147], [7.152, 0.518, 21.348], [8.903, 8.26, 23.112], [8.488, 6.534, 15.586], [1.577, 5.352, 15.614], [7.15, 4.298, 22.731], [7.169, 3.32, 18.987], [3.727, 8.342, 19.096], [10.471, 4.81, 17.487], [8.906, 0.202, 23.159], [8.809, 6.104, 17.699], [3.528, 4.663, 17.401], [5.34, 5.411, 15.614], [5.364, 9.622, 19.169], [5.421, 4.432, 19.079], [3.66, 8.291, 21.152], [9.735, 8.583, 14.574], [8.903, 6.887, 21.64], [7.268, 4.743, 17.341], [10.708, 7.28, 17.269], [6.986, 8.392, 13.474], [6.913, 7.324, 17.41], [7.322, 4.9, 14.794], [8.107, 1.588, 13.934], [0.089, 2.335, 17.295], [6.535, 3.132, 13.435], [5.146, 9.177, 16.244], [2.308, 4.978, 12.536], [2.816, 1.376, 14.142], [5.516, 0.652, 17.632], [8.777, 8.018, 9.681], [3.133, 0.298, 15.63], [7.504, 8.792, 15.674], [3.452, 4.433, 15.121], [8.848, 4.477, 19.294], [2.483, 8.337, 15.442], [9.058, 7.329, 12.888]]}, "notes_on_the_results": {"known_limit": "Where our DFT code holds a lanthanide's 4f shell in the core, it uses pslibrary's PAW files with an added f projector. That projector was set by agreement with VASP, so a repeat in VASP isn't wholly independent. "}, "run_times": ["melt and quench of 2 cells with the learned potential PET-MAD, 64 runs (163 atoms): 2,876 to 5,284 s each on 4 vCPUs (AMD EPYC, Intel Xeon).", "r²SCAN relaxation in our DFT code, 128 runs (163 atoms): 132 to 1,214 s each on 16 vCPUs (AMD EPYC, Intel Xeon).", "HSE06 single point in our DFT code, 4 runs (163 atoms): 536 to 1,090 s each on 16 vCPUs (AMD EPYC, Intel Xeon)."]}